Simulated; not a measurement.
{"formula": "CaPdPt", "space_group": "Imma", "property": "plasma frequency and Fermi velocity", "method": {"name": "r²SCAN", "program": "The DFT code and BoltzTraP2 26.3.1", "known_error": "In our tests on 28 metals, its plasma frequencies missed the measured ones by 13% in the median and were mostly too high, most of all in the magnets Fe and FeSn, at 1.7 and 2.6 times the measured."}, "notes": ["BoltzTraP2 interpolated the bands from 1963 irreducible k-points. The sums over the Fermi surface are at 300 K, without spin–orbit coupling. The plasma frequency is Drude's, unscreened. All electrons are taken to have one mean free path λ, which isn't calculated. Correlations that make electrons heavier are left out."], "structure": {"cell": {"a": 5.403, "b": 5.415, "c": 7.668}, "sites": [["Ca", "4e", 0, 0.25, 0.6235], ["Pd", "4a", 0, 0, 0], ["Pt", "4c", 0.25, 0.25, 0.25]], "relaxed_in": "r²SCAN", "starting_structure": "a calculated one from the Open Quantum Materials Database"}, "values": {"plasma_frequency_eV": 4.33, "rms_fermi_velocity_1e5_m_per_s": 4.57, "resistivity_times_mean_free_path_1e-16_ohm_m2": 12.9, "lowest_plasma_frequency_eV": 3.79, "highest_plasma_frequency_eV": 4.9, "resistivity_times_mean_free_path_along_best_axis_1e-16_ohm_m2": 10.5, "resistivity_times_mean_free_path_along_worst_axis_1e-16_ohm_m2": 16.1}, "ground_state": {"method": "r²SCAN", "program": "dft", "energy_above_hull_meV_per_atom": 0, "magnetic_order": "none"}, "notes_on_the_results": {"notes": ["The plasma frequency is 4.90 eV along a, 4.24 along c and 3.79 along b, with a root mean square of 4.33. On their own k-mesh, these sums have 0.64 states per eV and atom at the Fermi level.", "The resistivity times λ is 10.5 × 10⁻¹⁶ Ω m² along a, 13.4 along c and 16.1 along b, with a harmonic mean of 12.9."]}, "run_times": {"this_property": ["r²SCAN single point with band energies (6 atoms, 400 k-points, bands at 125 k-points): 18 s on 4 vCPUs (AMD EPYC).", "r²SCAN single point with band energies, 7 runs (6 atoms, 400 k-points): from 9 s (bands at 320 k-points) to 19 s (bands at 982 k-points) on 16 vCPUs (AMD EPYC), summing to 88 s.", "BoltzTraP2, band interpolation and Boltzmann transport, 4 runs (6 atoms, 6 bands): from 9 s (125 irreducible k-points) to 33 s (1,963 irreducible k-points) on 4 vCPUs (AMD EPYC), summing to 65 s.", "Together these used 29 vCPU-minutes."]}}